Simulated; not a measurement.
{"formula": "FePt3", "space_group": "I4/mmm", "property": "Bader charges", "method": {"name": "r²SCAN, with Bader's analysis of the density", "program": "our DFT code", "known_error": "In our tests on over 100 crystals, our DFT code's and VASP's mean charges of an element differed by 0.01 e in the median, and by about 0.3 e at most, in perchlorates, where our DFT code's match a calculation with all the electrons."}, "notes": ["A Bader charge is not an oxidation state: in a salt it's usually smaller, and in an alloy it also counts how the atoms share the space.", "Our own script averages the atoms' charges, and gives any maximum of the density on a bond between two like atoms of a non-metal or metalloid to those atoms.", "Electrons between the atoms, as in an electride, count as an atom's unless the density has a maximum there.", "The values leave out spin–orbit coupling.", "The remaining notes are on the crystal's structure and ground state.", "r²SCAN puts the magnetic metals Cr, Fe and Co too low in energy beside many of their compounds, so one that has been made can seem unstable, most of all where that element is among its competing phases.", "r²SCAN can give a metal moments that are too large, or that the real one lacks, and can choose the wrong order."], "structure": {"cell": {"a": 3.895, "c": 7.754}, "sites": [["Fe", "2a", 0, 0, 0], ["Pt", "2b", 0, 0, 0.5], ["Pt", "4d", 0, 0.5, 0.25]], "relaxed_in": "r²SCAN", "starting_structure": "a calculated one from the Alexandria database"}, "values": {"mean_charges_e": {"Fe": 1.0, "Pt": -0.33}, "mean_basin_volumes_Å3": {"Fe": 9.6, "Pt": 16.4}}, "ground_state": {"method": "r²SCAN", "program": "our DFT code", "energy_above_hull_meV_per_atom": 47, "magnetic_order": "ferromagnetic"}, "notes_on_the_results": {"notes": ["The remaining notes are on the crystal's structure and ground state.", "The crystal lies 47 meV per atom above another structure of this formula, a measured one (COD 9013737) in space group Pm-3m."]}, "run_times": {"this_property": ["Our DFT code, r²SCAN single point with Bader charges (4 atoms, 3,456 k-points, spin-polarised): 64 s on 4 vCPUs (AMD EPYC)."]}}